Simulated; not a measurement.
{"formula": "BiTaO4", "space_group": "Pnc2", "property": "refractive index and optical absorption", "method": {"name": "r²SCAN with spin–orbit coupling, by independent particles, with the shift that would give HSE06's gap without the coupling, and without excitons, local fields or phonons", "program": "dft", "known_error": "In our tests it missed 15 measured gaps of compounds of Tl, Pb or Bi by 0.4 eV on average, mostly too low, and eight refractive indices were 4% too high."}, "notes": ["Each transition is smeared by 0.1 eV, which limits how well an onset is placed.", "The onsets share the error of HSE06's gap. In our tests on 35 oxides of early transition metals to which it gave over 4 eV, HSE06's gap was always wider than the measured one, mostly an edge of absorption, by 1.0 eV on average.", "The remaining notes are on the crystal's structure and ground state.", "With spin–orbit coupling a gap in r²SCAN is usually too narrow, so it needn't be nearer the real one than the gap without."], "caution": "The crystal's structure or ground state is in some doubt; see the notes after the results.", "values": {"refractive_index_at_long_wavelengths": 2.31, "electronic_permittivity": 5.34, "refractive_index_at_589_nm": 2.4, "refractive_index_at_589_nm_by_polarisation": {"along a": 2.52, "along b": 2.41, "along c": 2.26}, "birefringence_at_long_wavelengths": 0.225, "birefringence_at_589_nm": 0.264, "abbe_number": 20, "onset_of_direct_absorption_at_1_per_μm_eV": 4.05, "onset_above_band_gap_eV": 0.08, "onset_of_direct_absorption_at_10_per_μm_eV": 4.24, "direct_absorption_at_589_nm_per_μm": 0, "efficiency_of_an_ideal_solar_cell_0.5_μm_thick_by_direct_absorption_percent": 0.0}, "structure": {"cell": {"a": 5.431, "b": 5.301, "c": 5.718}, "sites": [["Bi", "2a", 0, 0, 0], ["Ta", "2b", 0.5, 0, 0.3983], ["O", "4c", 0.2023, 0.1644, 0.3031], ["O", "4c", 0.3573, 0.742, 0.1037]], "relaxed_in": "r²SCAN", "starting_structure": "a calculated one from the Alexandria database"}, "ground_state": {"method": "r²SCAN", "program": "dft", "energy_above_hull_meV_per_atom": 61, "magnetic_order": "none"}, "notes_on_the_results": {"notes": ["Every transition is moved up by 0.82 eV, which without the coupling would make the least direct gap 4.62 eV, as in HSE06. The coupling narrows r²SCAN's least direct gap by 0.56 eV, to 3.23 eV, which the shift makes 4.05 eV. It narrows r²SCAN's band gap by 0.51 eV, and the same change turns the 4.49 eV in HSE06 into 3.98 eV.", "All polarisations reach 1 per μm together, at 4.05 eV.", "Up to 11 eV, the mean ε₂, smoothed, has peaks of 5.2 at 4.7 eV and 8.3 at 6.3 eV.", "Without the coupling, by the same functional and shift, absorption would reach 1 per μm at 4.62 eV, which is 0.13 eV above its band gap of 4.49 eV; the spread between polarisations would be 0.08 eV; the index at 589 nm would be 2.34; the Abbe number would be 23.9; a film's efficiency would be 0.0%.", "The remaining notes are on the crystal's structure and ground state.", "The crystal lies 61 meV per atom above another structure of this formula, a measured one (COD 1532721) in space group Pnna.", "Without spin–orbit coupling, a wide gap in r²SCAN of an oxide of Bi is typically within about 10% of the measured edge of absorption."]}, "run_times": {"this_property": ["r²SCAN single point (12 atoms, 54 k-points): 12 s on 4 vCPUs (AMD EPYC).", "HSE06 single point with band energies (12 atoms, 36 k-points, bands at 11 k-points): 27 s on 16 vCPUs (AMD EPYC).", "r²SCAN+SOC single point with band energies (12 atoms, 54 k-points, with a search for the band edges over many further k-points): 14 s on 16 vCPUs (AMD EPYC).", "r²SCAN+SOC single point with independent-particle optics (12 atoms, 5×5×5 k-mesh, 20×20×20 k-mesh for the optics, 92 empty bands): 49 min on 32 vCPUs (AMD EPYC).", "r²SCAN single point with independent-particle optics (12 atoms, 5×5×5 k-mesh, 20×20×20 k-mesh for the optics, 46 empty bands): 5.9 min on 16 vCPUs (AMD EPYC).", "r²SCAN single point with independent-particle optics (12 atoms, 96 k-points, 46 empty bands): 3.1 min on 4 vCPUs (AMD EPYC).", "Together these used 28 vCPU-hours."]}}